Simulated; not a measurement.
{"formula": "Mn(BF4)F", "space_group": "C2/c", "property": "band gap and magnetic moments under pressure", "method": {"name": "r²SCAN+U (U = 1.7 eV on Mn), from cells of slightly less and more volume with the shape and atoms relaxed, at 0 K", "program": "dft", "known_error": "In our tests of r²SCAN on nine mostly stiff crystals without moments, the gap's dE/d ln V was on average 1.0 eV from the measured one and its dE/dP 7 meV per GPa, though a soft crystal's error per GPa can be many times that, and those tests say nothing of a magnet's slopes."}, "notes": ["The remaining notes are on the crystal's structure and ground state.", "In our tests on five chlorides and bromides, the gap in r²SCAN with a U was up to 1.5 eV too narrow. We have tested no fluoride, whose gap may be several eV too narrow.", "r²SCAN+U can choose the wrong magnetic order, or give one to a crystal that really has none."], "caution": "Some of these results are doubtful; see the notes after them.", "values": {"gap_slope_with_pressure_meV_per_GPa": -27.1, "gap_slope_with_log_volume_eV": 0.49, "least_direct_gap_slope_with_log_volume_eV": 0.75, "log_moment_slope_with_log_volume": 0.01, "hydrostatic_bulk_modulus_GPa": 18.2}, "structure": {"cell": {"a": 7.731, "b": 7.23, "c": 7.581, "beta": 119.98}, "sites": [["Mn", "4a", 0, 0, 0], ["B", "4e", 0, 0.402, 0.25], ["F", "4e", 0, 0.9201, 0.25], ["F", "8f", 0.0135, 0.2902, 0.4082], ["F", "8f", 0.1699, 0.5134, 0.3256]], "relaxed_in": "r²SCAN+U (U = 1.7 eV on Mn)", "starting_structure": "a calculated one from the Alexandria database"}, "ground_state": {"method": "r²SCAN+U", "program": "dft", "energy_above_hull_meV_per_atom": 15, "band_gap_eV": 4.94, "magnetic_order": "antiferromagnetic"}, "notes_on_the_results": {"notes": ["With 2% less and more volume (steps of 0.02 in ln V), and the shape and atoms relaxed, in the same magnetic order, the pressure changes by +0.41 and −0.32 GPa, which is a bulk modulus of 18.2 GPa. Each 1% of volume changes a by 0.13%, b by 0.81% and c by 0.07%, and the angles too.", "The r²SCAN+U gap changes by −10 meV when squeezed and by +10 meV when stretched, so dE/d ln V is 0.49 eV and dE/dP is −27.1 meV per GPa.", "The least direct gap changes by −15 meV when squeezed and by +15 meV when stretched, so its dE/d ln V is 0.75 eV and its dE/dP is −41.5 meV per GPa.", "The integral of the spin density's size, which is 0.70 μB per atom, changes by −0.02% when squeezed and by +0.02% when stretched, so d ln m/d ln V is 0.01.", "A slope of under 1 eV in the volume is within the method's error, so even its sign is unsure."]}, "run_times": {"this_property": ["r²SCAN+U relaxation in a fixed cell, 7 runs (14 atoms, 200 k-points, spin-polarised): from 24 s (1 step) to 67 s (5 steps) on 16 vCPUs (AMD EPYC), summing to 5.2 min.", "r²SCAN+U single point with band energies, 3 runs (14 atoms, 200 k-points, spin-polarised): from 18 s (bands at 70 k-points) to 34 s (bands at 100 k-points) on 16 vCPUs (AMD EPYC), summing to 77 s.", "Together these used 1.7 vCPU-hours."]}}